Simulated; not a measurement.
{"formula": "Gd5Lu3O12", "space_group": "I2_12_12_1", "property": "dielectric response", "method": {"name": "r²SCAN finite displacements for the vibrations and the Born charges, by forces and Berry phases, and HSE06 perturbation theory for the electronic permittivity, at 0 K, in its magnetic order", "program": "dft", "known_error": "In our tests of this method on magnetic insulators in which HSE06 gave a value, most of them with a U, the electronic permittivity was typically 5% from the measured one (12 crystals, whose mean errors reached 10%), and the static one typically 7% (15, many measured at room temperature, whose mean errors reached 21%)."}, "notes": ["The indices and the reflectance, at normal incidence, hold well below the gap and above the vibrations, and the polarisability is by Clausius and Mossotti's relation. A single permittivity is a mean over directions, and the single index and the reflectance follow from the mean electronic permittivity. The principal indices are listed lowest first, and the birefringence is their spread.", "Tensors have x along a and y in the plane of a and b, and a Born tensor is that of the atom at its site's listed position, with a row for each direction of the field. An element's sites are numbered in the structure's order.", "The listed frequencies are harmonic, at Γ and transverse, with each degenerate set given once. Stability away from Γ wasn't calculated.", "The static permittivity is for a cell that keeps its shape, so it leaves out any part from a piezoelectric strain.", "The remaining notes are on the crystal's structure and ground state.", "The gap in r²SCAN is typically 20 to 30% too narrow, by our tests.", "r²SCAN can choose the wrong magnetic order, or give one to a crystal that really has none."], "caution": "Some of these results are doubtful; see the notes after them.", "values": {"static_permittivity": 13.6, "electronic_permittivity": 3.71, "ionic_permittivity": 9.86, "refractive_index": 1.93, "principal_refractive_indices": [1.925, 1.926, 1.927], "birefringence": 0.001, "reflectance_below_the_gap": 0.1, "electronic_polarisability_Å3_per_formula_unit": 34.1, "static_permittivity_tensor": [[13.5, 0, 0], [0, 13.6, 0], [0, 0, 13.6]], "electronic_permittivity_tensor": [[3.71, 0, 0], [0, 3.71, 0], [0, 0, 3.71]], "born_charges_e": [{"site": "Gd1", "mean": 3.77, "tensor": [[3.65, 0, 0], [0, 4.06, -0.43], [0, -0.39, 3.61]]}, {"site": "Gd2", "mean": 3.77, "tensor": [[3.6, 0, 0.39], [0, 3.61, 0], [0.41, 0, 4.09]]}, {"site": "Gd3", "mean": 3.76, "tensor": [[3.6, 0, -0.42], [0, 3.63, 0], [-0.45, 0, 4.06]]}, {"site": "Gd4", "mean": 3.76, "tensor": [[4.01, 0.41, 0], [0.35, 3.64, 0], [0, 0, 3.63]]}, {"site": "Gd5", "mean": 3.75, "tensor": [[4.08, -0.4, 0], [-0.37, 3.59, 0], [0, 0, 3.59]]}, {"site": "Lu1", "mean": 3.56, "tensor": [[3.38, 0, 0], [0, 3.88, 0.39], [0, 0.34, 3.42]]}, {"site": "Lu2", "mean": 3.76, "tensor": [[3.76, -0.46, 0.53], [-0.53, 3.77, 0.42], [0.45, 0.51, 3.75]]}, {"site": "O1", "mean": -2.48, "tensor": [[-2.29, -0.09, 0.26], [-0.04, -2.39, 0.25], [0.17, 0.19, -2.75]]}, {"site": "O2", "mean": -2.5, "tensor": [[-2.34, 0.08, 0.25], [0.03, -2.39, -0.22], [0.15, -0.17, -2.78]]}, {"site": "O3", "mean": -2.46, "tensor": [[-2.71, -0.13, 0.14], [-0.24, -2.31, 0.1], [0.22, 0.06, -2.36]]}, {"site": "O4", "mean": -2.51, "tensor": [[-2.77, 0.18, 0.2], [0.27, -2.34, -0.07], [0.25, -0.02, -2.41]]}, {"site": "O5", "mean": -2.49, "tensor": [[-2.39, -0.25, 0], [-0.21, -2.76, 0.21], [0.04, 0.31, -2.32]]}, {"site": "O6", "mean": -2.51, "tensor": [[-2.41, 0.25, 0.03], [0.19, -2.79, -0.17], [0.08, -0.27, -2.35]]}], "infrared_active_frequencies_cm-1": [86, 87, 88, 93, 93, 96, 99, 100, 101, 110, 111, 113, 123, 124, 124, 129, 129, 129, 131, 132, 135, 143, 143, 145, 170, 173, 175, 175, 178, 180, 184, 184, 187, 217, 218, 219, 265, 268, 271, 293, 300, 302, 306, 309, 309, 312, 312, 318, 319, 323, 323, 330, 336, 337, 339, 340, 341, 344, 344, 345, 361, 368, 368, 378, 380, 383, 396, 399, 403, 421, 422, 424, 440, 440, 449, 454, 455, 455, 468, 469, 474, 511, 517, 518, 544, 545, 547, 583, 584, 588], "permittivity_that_each_adds": [0.0, 0.0, 0.0, 0.0, 0.0, 0.0, 0.0, 0.0, 0.0, 0.01, 0.04, 0.01, 0.02, 0.02, 0.03, 0.02, 0.05, 0.04, 0.0, 0.0, 0.0, 0.02, 0.01, 0.01, 0.0, 0.03, 0.01, 0.01, 0.0, 0.0, 0.0, 0.0, 0.0, 0.0, 0.01, 0.0, 1.16, 1.35, 0.81, 1.34, 1.09, 0.97, 0.02, 0.0, 0.01, 0.14, 0.01, 0.0, 0.26, 0.01, 0.03, 0.31, 0.18, 0.01, 0.24, 0.45, 0.41, 0.07, 0.0, 0.39, 0.0, 0.0, 0.0, 0.0, 0.01, 0.0, 0.05, 0.02, 0.02, 0.0, 0.0, 0.0, 0.02, 0.01, 0.03, 0.01, 0.0, 0.0, 0.0, 0.0, 0.0, 0.0, 0.0, 0.0, 0.03, 0.03, 0.04, 0.0, 0.0, 0.0], "other_optical_frequencies_cm-1": [84, 93, 94, 118, 142, 146, 168, 171, 175, 294, 317, 324, 339, 342, 352, 367, 371, 375, 386, 410, 424, 502, 558, 562, 568, 574, 578], "highest_polar_longitudinal_frequency_cm-1": 604}, "structure": {"cell": {"a": 10.626, "b": 10.629, "c": 10.655}, "sites": [["Gd", "4a", 0.0332, 0, 0.25], ["Gd", "4b", 0.25, 0.4687, 0], ["Gd", "4b", 0.25, 0.9666, 0], ["Gd", "4c", 0, 0.25, 0.0314], ["Gd", "4c", 0, 0.25, 0.5353], ["Lu", "4a", 0.5344, 0, 0.25], ["Lu", "8d", 0.2475, 0.2498, 0.7514], ["O", "8d", 0.1081, 0.3505, 0.876], ["O", "8d", 0.1137, 0.1558, 0.3782], ["O", "8d", 0.1181, 0.1088, 0.6575], ["O", "8d", 0.1226, 0.3877, 0.1541], ["O", "8d", 0.1534, 0.379, 0.6152], ["O", "8d", 0.155, 0.1223, 0.1116]], "relaxed_in": "r²SCAN", "starting_structure": "a guess, made by putting other elements into another crystal's structure, and relaxing or resizing it with learned potentials"}, "ground_state": {"method": "r²SCAN", "program": "dft", "energy_above_hull_meV_per_atom": 9, "magnetic_order": "ferrimagnetic", "kind_of_order_is_decided_in_this_method": false}, "notes_on_the_results": {"notes": ["Those differ slightly, which adds to the error of any difference between the runs, and can by itself fail a check.", "Perturbation theory here doesn't take r²SCAN with spin, so the electronic permittivity is HSE06's, on the same structure. The field's k-mesh was a little too coarse. So HSE06's response is corrected by half of the change that PBEsol shows from that mesh to a converged one, since HSE06's electronic permittivity changed by about that share in our tests. Uncorrected, the mean electronic permittivity is 3.66.", "Of the 9.86 that the ions add to the mean permittivity, 1.35 comes from the vibration at 268 cm⁻¹ (kinetic energy 92% O), 1.34 from that at 293 cm⁻¹ (90% O) and 1.16 from that at 265 cm⁻¹ (92% O). The polar vibrations' mean frequency, weighted by what each adds and taken over inverse squares, is 284 cm⁻¹. That leaves out those under 124 cm⁻¹, which together add only 0.10.", "The lowest optical vibration's kinetic energy is 75% Lu and 22% Gd, and the highest one's 98% O.", "For comparison, the crystal was relaxed again and calculated wholly in PBEsol. Its volume there is 1.9% smaller. Its gap on the k-mesh is then 3.04 eV. That gives a mean electronic permittivity of 4.43 and a static one of 14.7, with the lowest vibration at 82 cm⁻¹. That relaxation, and any run in PBEsol with phonons or Berry phases, count in this record's times, but not in its values.", "The remaining notes are on the crystal's structure and ground state.", "The magnetic order is undecided, since the lowest states are too close to rank with confidence."]}, "run_times": {"this_property": ["r²SCAN finite-difference Γ-point phonons with their ground state (40 atoms, 3×3×3 k-mesh, spin-polarised): 52 min on 16 vCPUs (AMD EPYC).", "r²SCAN single point with Berry-phase polarisation, 61 runs (40 atoms, 3×3×3 k-mesh, spin-polarised): 41 s to 1.7 min each on 16 vCPUs (AMD EPYC), summing to 65 min.", "HSE06 single point (40 atoms, 4 k-points, spin-polarised): 85 s on 16 vCPUs (AMD EPYC).", "HSE06 DFPT permittivity and Born charges with their ground state (40 atoms, 4 k-points, spin-polarised): 38 min on 32 vCPUs (AMD EPYC).", "PBEsol single point (40 atoms, 3×3×3 k-mesh, spin-polarised): 73 s on 4 vCPUs (AMD EPYC).", "PBEsol single point, 2 runs (40 atoms, 72 k-points, spin-polarised): 46 to 53 s each on 16 vCPUs (AMD EPYC).", "PBEsol single point with band energies, 4 runs (40 atoms, 72 k-points, spin-polarised): from 52 s (bands at 12 k-points) to 1.9 min (bands at 38 k-points) on 16 vCPUs (AMD EPYC), summing to 5.5 min.", "PBEsol DFPT permittivity and Born charges with their ground state (40 atoms, 4 k-points, spin-polarised): 5.7 min on 16 vCPUs (AMD EPYC).", "PBEsol DFPT permittivity and Born charges with their ground state (40 atoms, 3×3×3 k-mesh, further k-points of its own for the field's response, spin-polarised): 3.3 min on 16 vCPUs (AMD EPYC).", "PBEsol relaxation (40 atoms, 3×3×3 k-mesh, spin-polarised, 6 steps): 46 s on 16 vCPUs (AMD EPYC).", "PBEsol DFPT Γ-point phonons, permittivity and Born charges with their ground state (40 atoms, 3×3×3 k-mesh, further k-points of its own for the field's response, spin-polarised): 11 min on 16 vCPUs (AMD EPYC).", "Together these used 60 vCPU-hours."]}}